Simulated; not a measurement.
{"formula": "FeCO3", "space_group": "R-3c", "property": "relaxed structure and ground state", "method": {"name": "HSEsol", "program": "dft", "in_general": "The crystal is relaxed with density functional theory in a plane-wave PAW code, using HSEsol, a hybrid of PBEsol with a quarter of exact exchange at short range, with spin. DFT starts from a learned potential's guess (PET-MAD or PET-OMat) where that lies near the starting structure, and from the starting structure too where the guess goes far. A few collinear magnetic orders are tried wherever a moment survives, and the relaxation keeps the starting symmetry unless such an order lowers it. All this is at 0 K, for perfectly ordered crystals, without zero-point energy, spin–orbit coupling, a Hubbard U or long-range dispersion forces. Here r²SCAN relaxes each crystal first and searches its magnetic orders. HSEsol then relaxes it again on a coarser k-mesh, and its energy is corrected to the usual mesh by the change that r²SCAN shows between the two. In HSE06, where we tested it, that leaves an error of about 2 meV per atom in an insulator, and up to 20 in a metal. Where both functionals give a crystal no moments and a gap of over 0.15 eV, and r²SCAN shows that the coarser mesh displaces its structure, that is corrected in the same way.", "caveats": ["HSEsol keeps HSE06's screening length, which HSE06's authors chose partly by its agreement with 13 solids' measured band gaps, and this crystal may have been among them."]}, "values": {"volume_Å3_per_atom": 9.47, "density_g_per_cm3": 4.06, "formation_energy_eV_per_atom": -1.604, "band_gap_eV": 3.47, "least_direct_gap_eV": 3.51, "magnetic_order": "antiferromagnetic", "net_spin_moment_μB_per_formula_unit": 0.0, "largest_atomic_spin_moment_μB": 3.47}, "structure": {"cell": {"a": 4.651, "c": 15.164}, "sites": [["Fe", "6b", 0, 0, 0], ["C", "6a", 0, 0, 0.25], ["O", "18e", 0.2744, 0, 0.25]], "relaxed_in": "HSEsol", "starting_structure": "a measured one from the Crystallography Open Database", "before_relaxation": {"space_group": "R-3c", "cell": {"a": 4.687, "c": 15.383}, "sites": [["Fe", "6b", 0, 0, 0], ["C", "6a", 0, 0, 0.25], ["O", "18e", 0.2743, 0, 0.25]]}}, "measured": ["Measured at an unlisted temperature: a = 4.687 Å and c = 15.383 Å (Elliot, Acta Crystallographica B, 2010; COD 2104746). The relaxed volume is 2.9% smaller. In the measured cell, the relaxed fractional coordinates put every atom within 0.01 Å of its measured place."], "notes_on_the_results": {"notes": ["Relaxed FeCO₃: space group R-3c, 10 atoms in the primitive cell, 9.47 Å³ per atom, 4.06 g/cm³", "Neighbours: Fe has 6 O at 2.12 Å [FeO₆ octahedron]. C has 3 O at 1.28 Å. O has 1 C at 1.28 Å and 2 Fe at 2.12 Å. The shortest Fe–Fe distance is 3.69 Å.", "Formation energy: −1.604 eV per atom, from ferromagnetic bcc Fe (space group Im-3m), graphite (space group P6_3/mmc) and O₂ molecules.", "Magnetism: antiferromagnetic, with no net moment. Spins are opposed in all of the Fe–Fe pairs at 3.69 Å and in none at 4.65 Å. The spins form alternating (001) layers, 2.5 Å apart. The moments within atomic spheres, whose radii are about 0.4 of each atom's shortest bond and so grow with it, are Fe ±3.47 μB. r²SCAN searched the magnetic orders from 11 collinear starts, and its best with opposed spins was then relaxed in HSEsol, as were parallel spins. In HSEsol it lies 8.6 meV per Fe below them. In r²SCAN itself, the best order with opposed spins lies 10.3 meV per Fe below parallel spins.", "This order strains the crystal by up to 1.3% and shifts atoms by up to 0.03 Å, which is averaged out in the structure above. Before that averaging, Fe has 6 O (2 at 2.09 and 4 at 2.14 Å).", "r²SCAN had relaxed the crystal to 9.65 Å³ per atom.", "Band gap (HSEsol): 3.47 eV, indirect, from Γ to the zone-boundary point k = (0, 0, 1.5). The least direct gap is 3.51 eV, at the zone-boundary point k = (0, 0, 1.5). On this structure r²SCAN's gap is 1.00 eV, and its least direct gap is 1.03 eV. Here k is in the reciprocal axes of the conventional cell."]}, "run_times": {"this_calculation": ["r²SCAN single point, 12 runs: from 3 s (10 atoms, 200 k-points, light settings) to 29 s (20 atoms, 32 k-points, spin-polarised) on 4 vCPUs (AMD EPYC), summing to 2.8 min.", "r²SCAN single point, 15 runs (spin-polarised): from 5 s (20 atoms, 100 k-points, light settings) to 91 s (20 atoms, 256 k-points) on 16 vCPUs, summing to 6.8 min.", "r²SCAN relaxation, 6 runs (spin-polarised): from 17 s (10 atoms, 432 k-points, 5 steps) to 3.9 min (20 atoms, 256 k-points, 8 steps) on 16 vCPUs (AMD EPYC), summing to 11 min.", "r²SCAN relaxation, with its SCF unconverged (20 atoms, 98 k-points, spin-polarised, 2 steps): 85 s on 16 vCPUs (AMD EPYC).", "HSEsol single point, with its SCF unconverged (20 atoms, 32 k-points, spin-polarised): 1.9 min on 16 vCPUs (Intel Xeon).", "HSEsol single point, 4 runs (20 atoms, 32 k-points, spin-polarised): 2.8 to 8.2 min each on 16 vCPUs, summing to 24 min.", "PBEsol+U single point, 4 runs (20 atoms, 12 k-points, spin-polarised): 5 to 26 s each on 4 vCPUs (AMD EPYC), summing to 51 s.", "PBEsol+U search for the lowest filling of the orbitals, 2 runs (20 atoms, 12 k-points, spin-polarised, light settings): 23 to 61 s each on 4 vCPUs (AMD EPYC).", "HSEsol relaxation, with its SCF unconverged (20 atoms, 32 k-points, spin-polarised): 40 s on 16 vCPUs (AMD EPYC).", "HSEsol relaxation, 2 runs (20 atoms, 32 k-points, spin-polarised): 9.1 min (4 steps) and 40 min (6 steps) on 16 vCPUs (AMD EPYC).", "r²SCAN single point with band energies, 3 runs (10 atoms, 400 k-points, spin-polarised): from 25 s (bands at 341 k-points) to 60 s (bands at 30 k-points) on 16 vCPUs, summing to 2.3 min.", "HSEsol single point with band energies (10 atoms, 72 k-points, bands at 2 k-points, spin-polarised): 4.6 min on 16 vCPUs (AMD EPYC).", "Together these used 28 vCPU-hours."]}}